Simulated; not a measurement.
{"formula": "Na2TlCeI6", "space_group": "R3", "property": "magnetic ground state among collinear orders", "method": {"name": "r²SCAN+U (U = 1 eV on Ce)", "program": "dft", "known_error": "On oxides and halides of Ce and uranium we have tested it on only two measured magnets, which are too few to give its error."}, "notes": ["The moments are spins alone, and a site's is that within a sphere whose radius is about 0.4 of its atom's shortest bond.", "The values with spin–orbit coupling rest on a further run, with no atom moved and the spins started along c. All the others leave it out. A small change in Ce's spin doesn't show that the coupling matters little.", "The electrons with a U may settle in several states, and this is the lowest that a search found in this cell. The moment on Ce is the spin alone, without the orbital moment, which opposes the spin and is usually larger.", "In our tests on UO₂, CeO₂ and CeF₃, the gap in r²SCAN+U was about 1 to 3 eV too narrow (against the measured gaps in Chen and Kaltsoyannis, J. Phys. Chem. C 126, 11426, 2022; Lukens et al., Chemical Science, 2023; and Itoh et al., Journal of Luminescence, 2009)."], "caution": "Some of these results are doubtful; see the notes after them.", "structure": {"cell": {"a": 8.155, "c": 22.458}, "sites": [["Na", "3a", 0, 0, 0], ["Na", "3a", 0, 0, 0.4889], ["Tl", "3a", 0, 0, 0.1889], ["Ce", "3a", 0, 0, 0.6768], ["I", "9b", -0.002, 0.3396, 0.4167], ["I", "9b", 0.0148, 0.6275, 0.2543]], "relaxed_in": "r²SCAN+U (U = 1 eV on Ce)", "starting_structure": "a calculated one from the Alexandria database"}, "values": {"magnetic_order": "ferromagnetic", "kind_of_order_is_decided_in_this_method": false, "net_moment_μB_per_formula_unit": 1.0, "magnetisation_T": 0.027, "site_moments_μB": {"Ce": 1.03}, "with_spin_orbit": {"sizes_of_spin_moments_μB": {"Ce": 1.02}, "net_spin_moment_μB_per_formula_unit": 0.99}, "without_it_on_the_same_k_points": {"sizes_of_spin_moments_μB": {"Ce": 1.03}, "net_spin_moment_μB_per_formula_unit": 1.0}}, "ground_state": {"method": "r²SCAN+U", "program": "dft", "energy_above_hull_meV_per_atom": 25}, "notes_on_the_results": {"notes": ["The magnetic order is undecided, since the lowest states are too close to rank with confidence. One of them has opposed spins and no net moment, and the values are for another. The spins lie 8.2 Å or more apart and hardly couple, so they would be paramagnetic at all but the lowest temperatures.", "This is the lowest state found from five collinear starts. With the full k-points, and relaxed only where that promised a gain, the best other state, in which the share of Ce–Ce pairs that are opposed is none at 8.15 Å and all at 8.84 Å, lies within 0.1 meV per Ce of it."]}}